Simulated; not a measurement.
{"formula": "LaPt2Zn", "space_group": "R-3m", "property": "relaxed structure and formation energy", "method": {"name": "r²SCAN", "program": "our DFT code", "known_error": "On alloys and other crystals with few anions or none in our tests, it missed measured formation enthalpies by 0.05 eV per atom and volumes by 1.5% on average. Its competing phases and elements may have used any of our builds. Put on one zero, their energies agreed within 0.13 meV per atom in nine of ten, but about one magnetic run in fifty ended in another state."}, "notes": ["A learned potential took the relaxation's first steps, and DFT finished it. No distortion of lower symmetry was looked for, except any that an order of spins or orbitals brings, so the crystal may be unstable against one.", "The values with spin–orbit coupling rest on a further run, with no atom moved. All the others leave it out. In our tests on six compounds, our DFT code and VASP differed by 0.01 eV per atom on average in the coupling's effect on the formation energy.", "The hull is built from a list of measured and predicted phases of these elements, in the same method. Most of those were relaxed by a learned potential and then loosely by DFT, which in a few left the potential's cell as it was.", "In our tests the cohesive energies of 22 transition metals missed by 0.4 eV per atom on average, and a compound carries its elements' errors in proportion.", "The states at the Fermi level are averaged over about 0.1 eV.", "The formation energy is relative to double hcp La, fcc Pt and hcp Zn.", "Our list of phases has no other structure of this formula, so none was compared."], "values": {"formation_energy_eV_per_atom": -0.997, "energy_above_hull_meV_per_atom": 25, "cohesive_energy_eV_per_atom": 5.19, "band_gap_eV": 0.0, "states_at_fermi_level_per_eV_per_atom": 0.29, "unenhanced_sommerfeld_coefficient_mJ_per_K2_per_mol_of_atoms": 0.69, "density_g_per_cm3": 11.93, "volume_Å3_per_atom": 20.68, "magnetic_order": "none", "formation_energy_with_spin_orbit_eV_per_atom": -0.956, "band_gap_with_spin_orbit_eV": 0.0, "states_at_fermi_level_with_spin_orbit_per_eV_per_atom": 0.33, "dimensions_of_bonding": 3, "is_polar": false, "nearest_neighbours_Å": {"Pt–Zn": 2.6, "La–Pt": 3.13}, "neighbours": {"La": "8 Pt (6 at 3.13 and 2 at 3.16 Å) and 6 Zn at 3.55 Å", "Pt": "3 Zn at 2.60 Å, 3 Pt at 2.84 Å and 4 La (3 at 3.13 and 1 at 3.16 Å)", "Zn": "6 Pt at 2.60 Å and 6 La at 3.55 Å [distorted icosahedron]"}, "lowest_mixture_of_other_formulas": [{"formula": "La6Pt13Zn4", "space_group": "Im-3m", "share_of_atoms": 0.411, "formation_energy_eV_per_atom": -1.074, "structure_is_by_analogy": true}, {"formula": "La2Pt3Zn2", "space_group": "Cmcm", "share_of_atoms": 0.375, "formation_energy_eV_per_atom": -1.018, "structure_is_from": "Alexandria"}, {"formula": "LaPt3Zn2", "space_group": "P6/mmm", "share_of_atoms": 0.214, "formation_energy_eV_per_atom": -0.927, "structure_is_by_analogy": true}], "energy_above_that_mixture_meV_per_atom": 25}, "structure": {"cell": {"a": 4.366, "c": 15.037}, "sites": [["La", "3a", 0, 0, 0], ["Pt", "6c", 0, 0, 0.2102], ["Zn", "3b", 0, 0, 0.5]], "relaxed_in": "r²SCAN", "before_relaxation": {"source": "a calculated one from the Alexandria database", "space_group": "R-3m", "cell": {"a": 4.414, "c": 14.918}, "sites": [["La", "3a", 0, 0, 0], ["Pt", "6c", 0, 0, 0.2115], ["Zn", "3b", 0, 0, 0.5]]}}, "notes_on_the_results": {"notes": ["The relaxed crystal is itself among the listed phases, one from Alexandria.", "No lower state came from starting with parallel spins."]}, "run_times": {"relaxation_and_ground_state": ["The learned potential PET-MAD, first guess at the structure, which DFT may not use (4 atoms): 11 s on 4 vCPUs (AMD EPYC).", "Our DFT code, r²SCAN single point, 4 runs (4 atoms): from 5 s (128 k-points, spin-polarised) to 9 s (448 k-points, spin-polarised, light settings) on 4 vCPUs (AMD EPYC), summing to 28 s.", "Our DFT code, r²SCAN relaxation (4 atoms, 675 k-points, 5 steps): 13 s on 4 vCPUs (AMD EPYC).", "Our DFT code, r²SCAN relaxation (4 atoms, 2,700 k-points, 5 steps): 12 s on 16 vCPUs (AMD EPYC).", "Our DFT code, r²SCAN single point with band energies (4 atoms, 675 k-points, bands at 264 k-points): 11 s on 4 vCPUs (AMD EPYC).", "Our DFT code, r²SCAN single point with density of states (4 atoms, 2,000 k-points): 16 s on 4 vCPUs (AMD EPYC).", "Our DFT code, r²SCAN+SOC single point with density of states (4 atoms, 2,000 k-points): 15 s on 16 vCPUs (AMD EPYC).", "Together these used 12 vCPU-minutes."]}}